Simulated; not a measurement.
{"formula": "BaCa2Ag2In2", "space_group": "R-3m", "property": "electric field gradients and quadrupole couplings", "method": {"name": "r²SCAN", "program": "dft", "known_error": "In our tests on 74 crystals, 83 quadrupole couplings of various elements lay typically 10% from the measured ones, and within 25% four times in five, though small ones can be far off."}, "notes": ["The gradients are for atoms at rest. Vzz is the tensor's principal value of largest size. A coupling is the size of eQVzz/h, for the isotope's tabulated quadrupole moment Q (Stone, IAEA, INDC(NDS)-0833, 2021).", "Spin–orbit coupling is left out, which can move the gradients at and beside In. In our tests it moved some heavy elements' by next to nothing, and Bi's in Bi₂Se₃ by over half."], "caution": "Some of these results are doubtful; see the notes after them.", "values": {"sites": {"Ba": {"Vzz_1e21_V_per_m2": -5.57, "asymmetry": 0.0, "isotope": "137Ba", "quadrupole_coupling_size_MHz": 31.8, "highest_NQR_line_MHz": 15.9}, "Ca": {"Vzz_1e21_V_per_m2": 0.43, "asymmetry": 0.0, "isotope": "43Ca", "quadrupole_coupling_size_MHz": 0.428, "highest_NQR_line_MHz": 0.092}, "Ag": {"Vzz_1e21_V_per_m2": 9.25, "asymmetry": 0.0}, "In": {"Vzz_1e21_V_per_m2": -1.02, "asymmetry": 0.0, "Vzz_axis": "along c", "isotope": "115In", "quadrupole_coupling_size_MHz": 19.1, "highest_NQR_line_MHz": 3.18}}}, "structure": {"cell": {"a": 4.891, "c": 31.678}, "sites": [["Ba", "3a", 0, 0, 0], ["Ca", "6c", 0, 0, 0.1288], ["Ag", "6c", 0, 0, 0.4119], ["In", "6c", 0, 0, 0.2518]], "relaxed_in": "r²SCAN", "starting_structure": "a calculated one from the Alexandria database"}, "ground_state": {"method": "r²SCAN", "program": "dft", "energy_above_hull_meV_per_atom": 78, "magnetic_order": "none"}, "notes_on_the_results": {"notes": ["At In, a coarser mesh of k-points changes the gradient by 8%.", "By Löwdin's projections, In's p orbital along the axis of Vzz holds 1.08 electrons, and the two across it 0.90 each on average. These counts move charge from anions to cations, so they compare only between sites with like neighbours, and to about 0.03 electron. In our tests an imbalance of under 0.2 electron followed the gradient poorly.", "At Ba, Ca and Ag, a coarser mesh of k-points may change the gradient by up to a quarter, or by 0.04 × 10²¹ V/m² where it is small."]}, "run_times": {"this_property": ["r²SCAN single point with electric field gradients (7 atoms, 2,646 k-points): 36 s on 16 vCPUs (Intel Xeon).", "r²SCAN single point with electric field gradients (7 atoms, 968 k-points): 52 s on 4 vCPUs (Intel Xeon).", "r²SCAN single point (7 atoms, 400 k-points): 30 s on 4 vCPUs (Intel Xeon).", "Together these used 15 vCPU-minutes."]}}